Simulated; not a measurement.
{"formula": "Ag2CdSiO4", "space_group": "I-4", "property": "relaxed structure and formation energy", "method": {"name": "r²SCAN", "program": "dft", "known_error": "On oxides and halides in our tests, it missed measured formation enthalpies by 0.07 eV per atom and volumes by 1% on average. Its competing phases and elements may have used one too. Put on one zero, their energies agreed within 0.13 meV per atom in nine of ten, but about one magnetic run in fifty ended in another state."}, "notes": ["The hull is built from a list of measured and predicted phases of these elements, in the same method. Most of those were relaxed by a learned potential and then loosely by DFT, which in a few left the potential's cell as it was.", "In our tests the cohesive energies of 22 transition metals missed by 0.4 eV per atom on average, and a compound carries its elements' errors in proportion.", "A label such as Ag1 counts that element's sites, in the structure's order.", "The formation energy is relative to fcc Ag, hcp Cd, diamond Si and O₂ molecules.", "Our list of phases has no other structure of this formula, so none was compared.", "r²SCAN puts Cu's and Ag's filled d levels too high, so such a compound's gap is typically 0.8 to 1.5 eV too narrow, and can close."], "caution": "Some of these results are doubtful; see the notes after them.", "values": {"formation_energy_eV_per_atom": -1.46, "energy_above_hull_meV_per_atom": 73, "cohesive_energy_eV_per_atom": 4.32, "band_gap_eV": 0.25, "gap_is_direct": false, "least_direct_gap_eV": 1.06, "density_g_per_cm3": 6.56, "volume_Å3_per_atom": 13.29, "magnetic_order": "none", "dimensions_of_bonding": 3, "is_polar": false, "nearest_neighbours_Å": {"Si–O": 1.64, "Cd–O": 2.19, "Ag–O": 2.35}, "neighbours": {"Ag1": "4 O at 2.35 Å and 2 Cd at 3.12 Å [AgO₄, with angles of 94 and 150°]", "Ag2": "8 O (4 at 2.55 and 4 at 2.95 Å) [distorted AgO₈ triangular dodecahedron]", "Cd": "4 O at 2.19 Å and 2 Ag at 3.12 Å [CdO₄, with angles of 94 and 148°]", "Si": "4 O at 1.64 Å [SiO₄ tetrahedron]", "O": "1 Si at 1.64 Å, 1 Cd at 2.19 Å and 3 Ag (1 at 2.35, 1 at 2.55 and 1 at 2.95 Å)"}, "shortest_distances_of_other_pairs_Å": {"Ag–Si": 3.12, "Ag–Ag": 3.31, "Cd–Si": 3.31}, "lowest_mixture_of_other_formulas": [{"formula": "CdSiO3", "space_group": "P2_1/c", "share_of_atoms": 0.625, "formation_energy_eV_per_atom": -2.365, "structure_is_from": "the Materials Project"}, {"formula": "Ag2O", "space_group": "Pn-3m", "share_of_atoms": 0.375, "formation_energy_eV_per_atom": -0.148, "structure_is_from": "the Materials Project"}], "energy_above_that_mixture_meV_per_atom": 73}, "structure": {"cell": {"a": 5.837, "c": 6.243}, "sites": [["Ag", "2a", 0, 0, 0], ["Ag", "2c", 0, 0.5, 0.25], ["Cd", "2b", 0, 0, 0.5], ["Si", "2d", 0, 0.5, 0.75], ["O", "8g", 0.1512, 0.3277, 0.5978]], "relaxed_in": "r²SCAN", "before_relaxation": {"source": "a calculated one from the Alexandria database", "space_group": "I-4", "cell": {"a": 5.921, "c": 6.364}, "sites": [["Ag", "2a", 0, 0, 0], ["Ag", "2c", 0, 0.5, 0.25], ["Cd", "2b", 0, 0, 0.5], ["Si", "2d", 0, 0.5, 0.75], ["O", "8g", 0.1506, 0.3286, 0.5982]]}}, "notes_on_the_results": {"notes": ["A learned potential took the relaxation's first steps, and DFT finished it. Its relaxation looked for no distortion of lower symmetry, except any that an order of spins or orbitals brings. A separate calculation of its harmonic phonons, in the same method, gave an imaginary mode. That may mean that the crystal would distort at 0 K. These values are for the structure as given.", "With a gap as narrow as this crystal's, r²SCAN can put the wrong valley lowest, as it does in Ge.", "Through its 4 O, Ag1 shares edges with 4 Ag, and corners with 4 Cd and 4 Si. Through its 8 O, Ag2 shares edges with 4 Ag, 4 Cd and 2 Si, and corners with 8 Ag and 4 Si. Through its 4 O, Cd shares edges with 4 Ag, and corners with 4 Ag and 4 Si. Through its 4 O, Si shares edges with 2 Ag, and corners with 8 Ag and 4 Cd.", "No lower state came from starting with parallel or opposed spins.", "The band gap is indirect, from the zone-boundary point k = (0, 0, 1) to Γ. The least direct gap lies at Γ. Here k is in the reciprocal axes of the conventional cell."]}, "run_times": {"relaxation_and_ground_state": ["The learned potential PET-MAD, first guess at the structure, which DFT may not use (8 atoms): 10 s on 4 vCPUs (Intel Xeon).", "r²SCAN single point, 6 runs (8 atoms): from 5 s (108 k-points, light settings) to 15 s (96 k-points, spin-polarised) on 4 vCPUs, summing to 58 s.", "r²SCAN relaxation (8 atoms, 192 k-points, 4 steps): 7 s on 4 vCPUs (AMD EPYC 9R05).", "r²SCAN single point with band energies, 3 runs (8 atoms, 6×6×6 k-mesh): from 8 s (bands at 15 k-points) to 25 s (bands at 192 k-points) on 4 vCPUs (AMD EPYC), summing to 42 s.", "Together these used 7.8 vCPU-minutes."]}}